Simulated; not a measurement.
{"material": "amorphous Zr₀.₆Si₀.₄O₁.₇₁N₀.₁₉ on 4H-SiC", "family": "amorphous insulators on GaN and silicon carbide", "design": {"channel": "4H-SiC", "host": "Zr", "guest": "Si", "share": 0.4, "nitrogen": 0.1}, "what": "one periodic stack of amorphous Zr₀.₆Si₀.₄O₁.₇₁N₀.₁₉ and 4H-SiC(0001), with two interfaces", "formula": "Zr21C120H24N8O70Si134", "method": "Quenched from the melt with the learned potential PET-MAD, and partly relaxed in r²SCAN with the channel's inner planes held. The barriers use this stack's line-up, HSE06 edges for the channel, and dielectric-dependent PBE0 edges for the vibrating glass. The channel is two mirrored halves, whose backs are capped with hydrogen and face each other across a gap.", "check_against_measurements": {"summary": "Barriers for holes were compared with 18 photoemission values from three groups, mostly of simple oxides on GaN. A change of insulator within one group's values was 0.63 eV off, against 1.03 eV for predicting no change, but among the metal oxides alone it was hardly better than predicting no change. Barriers for electrons failed the same check (1.6 eV off, no better than no change), and oxynitrides, the interface's own dipole and the other properties are unchecked.", "properties": {"barrier for holes": {"bar": "missed, with an error in a change of 0.63 eV, where 0.5 was allowed and predicting no change gives 1.03", "least_change_taken_as_resolved": "0.65 eV"}}, "failed": {"barrier for electrons": "an error in a change of 1.63 eV, against a bar of 0.50 and 1.60 for predicting no change"}}, "known_limit": "Against 12 measured cases on GaN and SiC, ten of this method's conduction edges were within about 0.8 eV, as often high as low. MgO's was about 3 eV too low, and that of an oxide of Al and Ti 1.5 eV too high. So a change in the barrier for electrons between insulators was no better than predicting none.", "caveats": ["By our own rule, a cell is partly crystallised if its cations' strongest Bragg peak is over half a perfect crystal's. Glassy ones have 0.15 to 0.4 of it, and some lie between.", "The hybrid's gaps of these glasses can miss those of real films by about 2 eV either way. Silica's is 9.9 eV against a measured 8.9 (Afanas'ev and Stesmans, 2000), and MgO's barriers on GaN are 2.3 eV for holes and 0.1 for electrons, against a measured 1.2 and 2.8 (Supardan and colleagues, 2019)."], "quench_ps": 13.8, "partly_crystallised": false, "strongest_bragg_peak_of_the_cations": 0.257, "barriers_ev": {"electrons": 1.343, "holes": 1.555}, "r2scan_gap_at_one_k_point_ev": 2.219, "largest_force_left_ev_angstrom": 0.119, "structure_from_learned_potential": {"lattice_angstrom": [[9.228, 5.328, 0.0], [-9.228, 5.328, 0.0], [0.0, 0.0, 45.021]], "sites_fractional": [["Si", 0.0015, 0.5049, 0.6063], ["Si", 0.1693, 0.8391, 0.6098], ["Si", 0.9993, 0.9998, 0.6118], ["Si", 0.1672, 0.3374, 0.6091], ["Si", 0.3351, 0.6703, 0.608], ["Si", 0.3388, 0.171, 0.6092], ["Si", 0.4961, 0.5029, 0.6105], ["Si", 0.6681, 0.8383, 0.6103], ["Si", 0.5016, 0.0027, 0.6087], ["Si", 0.6671, 0.3397, 0.6095], ["Si", 0.8345, 0.6707, 0.6083], ["Si", 0.8341, 0.1735, 0.6088], ["C", 0.1684, 0.6723, 0.595], ["C", 0.3358, 0.003, 0.5949], ["C", 0.1671, 0.1674, 0.597], ["C", 0.3325, 0.5024, 0.5942], ["C", 0.5032, 0.8376, 0.5951], ["C", 0.5016, 0.3385, 0.5953], ["C", 0.6656, 0.6705, 0.5959], ["C", 0.8352, 0.0054, 0.5966], ["C", 0.6671, 0.171, 0.5953], ["C", 0.833, 0.5034, 0.5941], ["C", 0.0025, 0.8377, 0.5953], ["C", 0.9999, 0.3353, 0.5943], ["Si", 0.1669, 0.668, 0.5528], ["Si", 0.3337, 0.0004, 0.5529], ["Si", 0.1666, 0.1663, 0.5538], ["Si", 0.3334, 0.5002, 0.5528], ["Si", 0.5009, 0.8339, 0.5529], ["Si", 0.5004, 0.3344, 0.5532], ["Si", 0.6659, 0.6673, 0.5534], ["Si", 0.8338, 0.001, 0.5535], ["Si", 0.6666, 0.1674, 0.5529], ["Si", 0.8327, 0.5004, 0.5525], ["Si", 0.0008, 0.8346, 0.5533], ["Si", 0.9998, 0.333, 0.5525], ["C", 0.1667, 0.5, 0.5389], ["C", 0.3333, 0.8333, 0.5389], ["C", 0.1667, 1.0, 0.5389], ["C", 0.3333, 0.3333, 0.5389], ["C", 0.5, 0.6667, 0.5389], ["C", 0.5, 0.1667, 0.5389], ["C", 0.6667, 0.5, 0.5389], ["C", 0.8333, 0.8333, 0.5389], ["C", 0.6667, 1.0, 0.5389], ["C", 0.8333, 0.3333, 0.5389], ["C", 0.0, 0.6667, 0.5389], ["C", 0.0, 0.1667, 0.5389], ["Si", 0.1667, 0.5, 0.4968], ["Si", 0.3333, 0.8333, 0.4968], ["Si", 0.1667, 1.0, 0.4968], ["Si", 0.3333, 0.3333, 0.4968], ["Si", 0.5, 0.6667, 0.4968], ["Si", 0.5, 0.1667, 0.4968], ["Si", 0.6667, 0.5, 0.4968], ["Si", 0.8333, 0.8333, 0.4968], ["Si", 0.6667, 1.0, 0.4968], ["Si", 0.8333, 0.3333, 0.4968], ["Si", 0.0, 0.6667, 0.4968], ["Si", 0.0, 0.1667, 0.4968], ["C", 0.1667, 0.6667, 0.4828], ["C", 0.3333, 0.0, 0.4828], ["C", 0.1667, 0.1667, 0.4828], ["C", 0.3333, 0.5, 0.4828], ["C", 0.5, 0.8333, 0.4828], ["C", 0.5, 0.3333, 0.4828], ["C", 0.6667, 0.6667, 0.4828], ["C", 0.8333, 0.0, 0.4828], ["C", 0.6667, 0.1667, 0.4828], ["C", 0.8333, 0.5, 0.4828], ["C", 0.0, 0.8333, 0.4828], ["C", 0.0, 0.3333, 0.4828], ["Si", 0.1667, 0.6667, 0.4409], ["Si", 0.3333, 0.0, 0.4409], ["Si", 0.1667, 0.1667, 0.4409], ["Si", 0.3333, 0.5, 0.4409], ["Si", 0.5, 0.8333, 0.4409], ["Si", 0.5, 0.3333, 0.4409], ["Si", 0.6667, 0.6667, 0.4409], ["Si", 0.8333, 0.0, 0.4409], ["Si", 0.6667, 0.1667, 0.4409], ["Si", 0.8333, 0.5, 0.4409], ["Si", 0.0, 0.8333, 0.4409], ["Si", 0.0, 0.3333, 0.4409], ["C", 1.0, 0.5, 0.4271], ["C", 0.1667, 0.8333, 0.4271], ["C", 0.0, 0.0, 0.4271], ["C", 0.1667, 0.3333, 0.4271], ["C", 0.3333, 0.6667, 0.4271], ["C", 0.3333, 0.1667, 0.4271], ["C", 0.5, 0.5, 0.4271], ["C", 0.6667, 0.8333, 0.4271], ["C", 0.5, 1.0, 0.4271], ["C", 0.6667, 0.3333, 0.4271], ["C", 0.8333, 0.6667, 0.4271], ["C", 0.8333, 0.1667, 0.4271], ["Si", 1.0, 0.5, 0.385], ["Si", 0.1667, 0.8333, 0.385], ["Si", 0.0, 0.0, 0.385], ["Si", 0.1667, 0.3333, 0.385], ["Si", 0.3333, 0.6667, 0.385], ["Si", 0.3333, 0.1667, 0.385], ["Si", 0.5, 0.5, 0.385], ["Si", 0.6667, 0.8333, 0.385], ["Si", 0.5, 1.0, 0.385], ["Si", 0.6667, 0.3333, 0.385], ["Si", 0.8333, 0.6667, 0.385], ["Si", 0.8333, 0.1667, 0.385], ["C", 0.1667, 0.6667, 0.371], ["C", 0.3333, 0.0, 0.371], ["C", 0.1667, 0.1667, 0.371], ["C", 0.3333, 0.5, 0.371], ["C", 0.5, 0.8333, 0.371], ["C", 0.5, 0.3333, 0.371], ["C", 0.6667, 0.6667, 0.371], ["C", 0.8333, 0.0, 0.371], ["C", 0.6667, 0.1667, 0.371], ["C", 0.8333, 0.5, 0.371], ["C", 0.0, 0.8333, 0.371], ["C", 0.0, 0.3333, 0.371], ["H", 0.1667, 0.6667, 0.3472], ["H", 0.3333, 0.0, 0.3472], ["H", 0.1667, 0.1667, 0.3472], ["H", 0.3333, 0.5, 0.3472], ["H", 0.5, 0.8333, 0.3472], ["H", 0.5, 0.3333, 0.3472], ["H", 0.6667, 0.6667, 0.3472], ["H", 0.8333, 0.0, 0.3472], ["H", 0.6667, 0.1667, 0.3472], ["H", 0.8333, 0.5, 0.3472], ["H", 0.0, 0.8333, 0.3472], ["H", 0.0, 0.3333, 0.3472], ["Si", 0.0039, 0.5062, 0.0017], ["Si", 0.1651, 0.8333, 0.0016], ["Si", 0.997, 0.0014, 0.0012], ["Si", 0.163, 0.3302, 0.9995], ["Si", 0.3336, 0.6692, 0.0005], ["Si", 0.3233, 0.1652, 0.0005], ["Si", 0.5013, 0.4999, 0.0006], ["Si", 0.6595, 0.8347, 0.0006], ["Si", 0.4922, 0.0047, 0.9988], ["Si", 0.6597, 0.3354, 0.9989], ["Si", 0.8327, 0.6757, 0.0002], ["Si", 0.8284, 0.1742, 0.9994], ["C", 0.1692, 0.6697, 0.0159], ["C", 0.3294, 0.0023, 0.0141], ["C", 0.1615, 0.1672, 0.0156], ["C", 0.3319, 0.4999, 0.0126], ["C", 0.4968, 0.8386, 0.0136], ["C", 0.4945, 0.3314, 0.0141], ["C", 0.6637, 0.6702, 0.0146], ["C", 0.8285, 0.0029, 0.0124], ["C", 0.6609, 0.1689, 0.0133], ["C", 0.8312, 0.5034, 0.0126], ["C", 0.0001, 0.8367, 0.0147], ["C", 0.9986, 0.335, 0.0136], ["Si", 0.1675, 0.6672, 0.0568], ["Si", 0.333, 0.0006, 0.0561], ["Si", 0.166, 0.1668, 0.0566], ["Si", 0.3329, 0.4997, 0.0556], ["Si", 0.4994, 0.8346, 0.0559], ["Si", 0.4991, 0.3327, 0.056], ["Si", 0.6661, 0.6673, 0.0562], ["Si", 0.8324, 0.0007, 0.0556], ["Si", 0.6654, 0.167, 0.0556], ["Si", 0.8327, 0.5005, 0.0554], ["Si", 0.0003, 0.8339, 0.0563], ["Si", 0.9999, 0.3333, 0.0559], ["C", 0.1667, 0.5, 0.0698], ["C", 0.3333, 0.8333, 0.0698], ["C", 0.1667, 1.0, 0.0698], ["C", 0.3333, 0.3333, 0.0698], ["C", 0.5, 0.6667, 0.0698], ["C", 0.5, 0.1667, 0.0698], ["C", 0.6667, 0.5, 0.0698], ["C", 0.8333, 0.8333, 0.0698], ["C", 0.6667, 1.0, 0.0698], ["C", 0.8333, 0.3333, 0.0698], ["C", 0.0, 0.6667, 0.0698], ["C", 0.0, 0.1667, 0.0698], ["Si", 0.1667, 0.5, 0.1119], ["Si", 0.3333, 0.8333, 0.1119], ["Si", 0.1667, 1.0, 0.1119], ["Si", 0.3333, 0.3333, 0.1119], ["Si", 0.5, 0.6667, 0.1119], ["Si", 0.5, 0.1667, 0.1119], ["Si", 0.6667, 0.5, 0.1119], ["Si", 0.8333, 0.8333, 0.1119], ["Si", 0.6667, 1.0, 0.1119], ["Si", 0.8333, 0.3333, 0.1119], ["Si", 0.0, 0.6667, 0.1119], ["Si", 0.0, 0.1667, 0.1119], ["C", 0.1667, 0.6667, 0.1259], ["C", 0.3333, 0.0, 0.1259], ["C", 0.1667, 0.1667, 0.1259], ["C", 0.3333, 0.5, 0.1259], ["C", 0.5, 0.8333, 0.1259], ["C", 0.5, 0.3333, 0.1259], ["C", 0.6667, 0.6667, 0.1259], ["C", 0.8333, 0.0, 0.1259], ["C", 0.6667, 0.1667, 0.1259], ["C", 0.8333, 0.5, 0.1259], ["C", 0.0, 0.8333, 0.1259], ["C", 0.0, 0.3333, 0.1259], ["Si", 0.1667, 0.6667, 0.1678], ["Si", 0.3333, 0.0, 0.1678], ["Si", 0.1667, 0.1667, 0.1678], ["Si", 0.3333, 0.5, 0.1678], ["Si", 0.5, 0.8333, 0.1678], ["Si", 0.5, 0.3333, 0.1678], ["Si", 0.6667, 0.6667, 0.1678], ["Si", 0.8333, 0.0, 0.1678], ["Si", 0.6667, 0.1667, 0.1678], ["Si", 0.8333, 0.5, 0.1678], ["Si", 0.0, 0.8333, 0.1678], ["Si", 0.0, 0.3333, 0.1678], ["C", 1.0, 0.5, 0.1816], ["C", 0.1667, 0.8333, 0.1816], ["C", 0.0, 0.0, 0.1816], ["C", 0.1667, 0.3333, 0.1816], ["C", 0.3333, 0.6667, 0.1816], ["C", 0.3333, 0.1667, 0.1816], ["C", 0.5, 0.5, 0.1816], ["C", 0.6667, 0.8333, 0.1816], ["C", 0.5, 1.0, 0.1816], ["C", 0.6667, 0.3333, 0.1816], ["C", 0.8333, 0.6667, 0.1816], ["C", 0.8333, 0.1667, 0.1816], ["Si", 1.0, 0.5, 0.2237], ["Si", 0.1667, 0.8333, 0.2237], ["Si", 0.0, 0.0, 0.2237], ["Si", 0.1667, 0.3333, 0.2237], ["Si", 0.3333, 0.6667, 0.2237], ["Si", 0.3333, 0.1667, 0.2237], ["Si", 0.5, 0.5, 0.2237], ["Si", 0.6667, 0.8333, 0.2237], ["Si", 0.5, 1.0, 0.2237], ["Si", 0.6667, 0.3333, 0.2237], ["Si", 0.8333, 0.6667, 0.2237], ["Si", 0.8333, 0.1667, 0.2237], ["C", 0.1667, 0.6667, 0.2377], ["C", 0.3333, 0.0, 0.2377], ["C", 0.1667, 0.1667, 0.2377], ["C", 0.3333, 0.5, 0.2377], ["C", 0.5, 0.8333, 0.2377], ["C", 0.5, 0.3333, 0.2377], ["C", 0.6667, 0.6667, 0.2377], ["C", 0.8333, 0.0, 0.2377], ["C", 0.6667, 0.1667, 0.2377], ["C", 0.8333, 0.5, 0.2377], ["C", 0.0, 0.8333, 0.2377], ["C", 0.0, 0.3333, 0.2377], ["H", 0.1667, 0.6667, 0.2615], ["H", 0.3333, 0.0, 0.2615], ["H", 0.1667, 0.1667, 0.2615], ["H", 0.3333, 0.5, 0.2615], ["H", 0.5, 0.8333, 0.2615], ["H", 0.5, 0.3333, 0.2615], ["H", 0.6667, 0.6667, 0.2615], ["H", 0.8333, 0.0, 0.2615], ["H", 0.6667, 0.1667, 0.2615], ["H", 0.8333, 0.5, 0.2615], ["H", 0.0, 0.8333, 0.2615], ["H", 0.0, 0.3333, 0.2615], ["O", 0.1387, 0.6715, 0.9164], ["Zr", 0.5454, 0.3945, 0.6763], ["Zr", 0.8279, 0.3075, 0.7829], ["O", 0.157, 0.2997, 0.9633], ["Zr", 0.4767, 0.1324, 0.738], ["O", 0.1204, 0.9196, 0.7662], ["Si", 0.4885, 0.7488, 0.9399], ["N", 0.9431, 0.2807, 0.8175], ["O", 0.1624, 0.3484, 0.6449], ["O", 0.231, 0.6546, 0.7739], ["O", 0.4323, 0.4557, 0.8545], ["O", 0.0711, 0.6053, 0.8209], ["O", 0.5453, 0.6654, 0.9196], ["Si", 0.4722, 0.5548, 0.7387], ["Zr", 0.2159, 0.1045, 0.7943], ["O", 0.4468, 0.3344, 0.917], ["O", 0.2627, 0.6347, 0.7011], ["O", 0.8132, 0.9499, 0.9033], ["Si", 0.5782, 0.4246, 0.9392], ["O", 0.7245, 0.8817, 0.7034], ["O", 0.2211, 0.1182, 0.8629], ["Zr", 0.8436, 0.9812, 0.745], ["N", 0.7614, 0.0523, 0.7864], ["Si", 0.1481, 0.1513, 0.9491], ["O", 0.8097, 0.8141, 0.7688], ["N", 0.479, 0.4947, 0.6485], ["O", 0.6137, 0.5428, 0.7487], ["O", 0.9407, 0.8012, 0.9051], ["O", 0.2428, 0.9104, 0.7161], ["Zr", 0.322, 0.7529, 0.7363], ["O", 0.1132, 0.3379, 0.7038], ["O", 0.6453, 0.143, 0.9178], ["Zr", 0.012, 0.9757, 0.8755], ["O", 0.0508, 0.1386, 0.7485], ["N", 0.0915, 0.8416, 0.8551], ["O", 0.3707, 0.0795, 0.8167], ["O", 0.187, 0.858, 0.6464], ["O", 0.8355, 0.7088, 0.9654], ["O", 0.3227, 0.4354, 0.7549], ["Si", 0.3795, 0.4704, 0.8213], ["O", 0.583, 0.0506, 0.8491], ["N", 0.3519, 0.8258, 0.8259], ["Si", 0.8942, 0.0994, 0.8138], ["O", 0.4223, 0.4717, 0.7052], ["O", 0.6403, 0.3109, 0.7198], ["O", 0.3684, 0.0128, 0.9018], ["O", 0.4944, 0.8711, 0.9174], ["O", 0.4911, 0.7138, 0.7411], ["O", 0.8277, 0.1417, 0.7115], ["Zr", 0.8382, 0.8109, 0.6753], ["O", 0.5066, 0.005, 0.7015], ["Zr", 0.0374, 0.4105, 0.8532], ["Zr", 0.3398, 0.0057, 0.6725], ["Zr", 0.6716, 0.0078, 0.6783], ["O", 0.2927, 0.3092, 0.8084], ["Zr", 0.2401, 0.2661, 0.7281], ["O", 0.475, 0.0104, 0.9623], ["O", 0.0036, 0.6792, 0.7321], ["O", 0.3391, 0.6736, 0.6438], ["O", 0.5065, 0.0018, 0.6459], ["O", 0.8666, 0.4057, 0.9227], ["O", 0.1695, 0.8139, 0.9655], ["O", 0.5225, 0.4966, 0.9649], ["Si", 0.7511, 0.2731, 0.9414], ["O", 0.3423, 0.1901, 0.7571], ["O", 0.2619, 0.5335, 0.8242], ["O", 0.979, 0.9789, 0.6482], ["Zr", 0.9282, 0.5987, 0.9069], ["Si", 0.8441, 0.3632, 0.6577], ["Zr", 0.7308, 0.0626, 0.8784], ["Si", 0.9552, 0.3121, 0.7133], ["Zr", 0.308, 0.3122, 0.884], ["O", 0.2905, 0.1522, 0.9645], ["O", 0.5259, 0.5891, 0.8046], ["Si", 0.9878, 0.6785, 0.8396], ["O", 0.7282, 0.5868, 0.6951], ["N", 0.6473, 0.3311, 0.9603], ["Si", 0.4771, 0.0113, 0.9256], ["O", 0.9412, 0.3712, 0.7457], ["O", 0.3711, 0.1932, 0.7005], ["O", 0.8915, 0.3957, 0.6926], ["O", 0.6808, 0.8572, 0.6477], ["O", 0.0396, 0.5311, 0.9663], ["N", 0.6843, 0.3487, 0.6485], ["O", 0.362, 0.1709, 0.6456], ["Zr", 0.7636, 0.7713, 0.9288], ["O", 0.8184, 0.1988, 0.9635], ["O", 0.8384, 0.6803, 0.6441], ["Zr", 0.3178, 0.9656, 0.8551], ["Zr", 0.7949, 0.5133, 0.7296], ["O", 0.0043, 0.0132, 0.9646], ["Si", 0.2434, 0.6682, 0.8093], ["Zr", 0.5297, 0.0044, 0.8027], ["O", 0.637, 0.8271, 0.9634], ["Zr", 0.7183, 0.6302, 0.79], ["O", 0.8431, 0.6651, 0.8262], ["O", 0.9888, 0.4912, 0.6426], ["O", 0.8512, 0.0171, 0.8479], ["O", 0.6101, 0.2012, 0.7792], ["O", 0.1292, 0.1327, 0.9139], ["O", 0.8259, 0.1967, 0.6478], ["Si", 0.1748, 0.6748, 0.9507], ["O", 0.9339, 0.5436, 0.8653], ["O", 0.1665, 0.3784, 0.8791], ["N", 0.3343, 0.6802, 0.9613], ["O", 0.715, 0.5505, 0.9197], ["Si", 0.0825, 0.8541, 0.7331], ["O", 0.0207, 0.0601, 0.8085], ["O", 0.4407, 0.9464, 0.761], ["Zr", 0.2971, 0.5124, 0.6713], ["O", 0.797, 0.4909, 0.7765], ["O", 0.9778, 0.8978, 0.7133], ["O", 0.8759, 0.2579, 0.8778]]}, "structure_after_r2scan": {"lattice_angstrom": [[9.228, 5.328, 0.0], [-9.228, 5.328, 0.0], [0.0, 0.0, 45.021]], "sites_fractional": [["Si", 0.002, 0.5022, 0.6062], ["Si", 0.17, 0.8363, 0.6094], ["Si", 0.9995, 0.9967, 0.6114], ["Si", 0.1675, 0.3347, 0.6086], ["Si", 0.3355, 0.6666, 0.608], ["Si", 0.34, 0.1678, 0.6092], ["Si", 0.4974, 0.4992, 0.61], ["Si", 0.6685, 0.835, 0.6097], ["Si", 0.5024, 0.9995, 0.6083], ["Si", 0.6689, 0.3365, 0.6091], ["Si", 0.8355, 0.6678, 0.6077], ["Si", 0.8346, 0.1703, 0.6083], ["C", 0.169, 0.6695, 0.595], ["C", 0.3365, 0.0006, 0.5946], ["C", 0.1682, 0.1651, 0.597], ["C", 0.3334, 0.4997, 0.594], ["C", 0.503, 0.8342, 0.5949], ["C", 0.5027, 0.3354, 0.5951], ["C", 0.6664, 0.6679, 0.5956], ["C", 0.8357, 0.0029, 0.5963], ["C", 0.6677, 0.1679, 0.595], ["C", 0.8342, 0.5012, 0.5937], ["C", 0.0031, 0.8352, 0.595], ["C", 0.0005, 0.3331, 0.594], ["Si", 0.167, 0.6675, 0.5528], ["Si", 0.3338, 1.0, 0.5529], ["Si", 0.1668, 0.1658, 0.5538], ["Si", 0.3336, 0.4997, 0.5528], ["Si", 0.5008, 0.8333, 0.5529], ["Si", 0.5006, 0.3338, 0.5531], ["Si", 0.6658, 0.6667, 0.5533], ["Si", 0.8339, 0.0006, 0.5534], ["Si", 0.6666, 0.1669, 0.5529], ["Si", 0.8328, 0.5, 0.5524], ["Si", 0.001, 0.8341, 0.5531], ["Si", 0.9998, 0.3326, 0.5524], ["C", 0.1667, 0.5, 0.5389], ["C", 0.3333, 0.8333, 0.5389], ["C", 0.1667, 1.0, 0.5389], ["C", 0.3333, 0.3333, 0.5389], ["C", 0.5, 0.6667, 0.5389], ["C", 0.5, 0.1667, 0.5389], ["C", 0.6667, 0.5, 0.5389], ["C", 0.8333, 0.8333, 0.5389], ["C", 0.6667, 1.0, 0.5389], ["C", 0.8333, 0.3333, 0.5389], ["C", 0.0, 0.6667, 0.5389], ["C", 0.0, 0.1667, 0.5389], ["Si", 0.1667, 0.5, 0.4968], ["Si", 0.3333, 0.8333, 0.4968], ["Si", 0.1667, 1.0, 0.4968], ["Si", 0.3333, 0.3333, 0.4968], ["Si", 0.5, 0.6667, 0.4968], ["Si", 0.5, 0.1667, 0.4968], ["Si", 0.6667, 0.5, 0.4968], ["Si", 0.8333, 0.8333, 0.4968], ["Si", 0.6667, 1.0, 0.4968], ["Si", 0.8333, 0.3333, 0.4968], ["Si", 0.0, 0.6667, 0.4968], ["Si", 0.0, 0.1667, 0.4968], ["C", 0.1667, 0.6667, 0.4828], ["C", 0.3333, 0.0, 0.4828], ["C", 0.1667, 0.1667, 0.4828], ["C", 0.3333, 0.5, 0.4828], ["C", 0.5, 0.8333, 0.4828], ["C", 0.5, 0.3333, 0.4828], ["C", 0.6667, 0.6667, 0.4828], ["C", 0.8333, 0.0, 0.4828], ["C", 0.6667, 0.1667, 0.4828], ["C", 0.8333, 0.5, 0.4828], ["C", 0.0, 0.8333, 0.4828], ["C", 0.0, 0.3333, 0.4828], ["Si", 0.1667, 0.6667, 0.4409], ["Si", 0.3333, 0.0, 0.4409], ["Si", 0.1667, 0.1667, 0.4409], ["Si", 0.3333, 0.5, 0.4409], ["Si", 0.5, 0.8333, 0.4409], ["Si", 0.5, 0.3333, 0.4409], ["Si", 0.6667, 0.6667, 0.4409], ["Si", 0.8333, 0.0, 0.4409], ["Si", 0.6667, 0.1667, 0.4409], ["Si", 0.8333, 0.5, 0.4409], ["Si", 0.0, 0.8333, 0.4409], ["Si", 0.0, 0.3333, 0.4409], ["C", 1.0, 0.5, 0.4271], ["C", 0.1667, 0.8333, 0.4271], ["C", 0.0, 0.0, 0.4271], ["C", 0.1667, 0.3333, 0.4271], ["C", 0.3333, 0.6667, 0.4271], ["C", 0.3333, 0.1667, 0.4271], ["C", 0.5, 0.5, 0.4271], ["C", 0.6667, 0.8333, 0.4271], ["C", 0.5, 1.0, 0.4271], ["C", 0.6667, 0.3333, 0.4271], ["C", 0.8333, 0.6667, 0.4271], ["C", 0.8333, 0.1667, 0.4271], ["Si", 1.0, 0.5, 0.385], ["Si", 0.1667, 0.8333, 0.385], ["Si", 0.0, 0.0, 0.385], ["Si", 0.1667, 0.3333, 0.385], ["Si", 0.3333, 0.6667, 0.385], ["Si", 0.3333, 0.1667, 0.385], ["Si", 0.5, 0.5, 0.385], ["Si", 0.6667, 0.8333, 0.385], ["Si", 0.5, 1.0, 0.385], ["Si", 0.6667, 0.3333, 0.385], ["Si", 0.8333, 0.6667, 0.385], ["Si", 0.8333, 0.1667, 0.385], ["C", 0.1667, 0.6667, 0.371], ["C", 0.3333, 0.0, 0.371], ["C", 0.1667, 0.1667, 0.371], ["C", 0.3333, 0.5, 0.371], ["C", 0.5, 0.8333, 0.371], ["C", 0.5, 0.3333, 0.371], ["C", 0.6667, 0.6667, 0.371], ["C", 0.8333, 0.0, 0.371], ["C", 0.6667, 0.1667, 0.371], ["C", 0.8333, 0.5, 0.371], ["C", 0.0, 0.8333, 0.371], ["C", 0.0, 0.3333, 0.371], ["H", 0.1667, 0.6667, 0.3472], ["H", 0.3333, 0.0, 0.3472], ["H", 0.1667, 0.1667, 0.3472], ["H", 0.3333, 0.5, 0.3472], ["H", 0.5, 0.8333, 0.3472], ["H", 0.5, 0.3333, 0.3472], ["H", 0.6667, 0.6667, 0.3472], ["H", 0.8333, 0.0, 0.3472], ["H", 0.6667, 0.1667, 0.3472], ["H", 0.8333, 0.5, 0.3472], ["H", 0.0, 0.8333, 0.3472], ["H", 0.0, 0.3333, 0.3472], ["Si", 0.0035, 0.5034, 0.0012], ["Si", 0.1654, 0.8306, 0.001], ["Si", 0.9968, 0.9981, 0.0009], ["Si", 0.1629, 0.3268, 0.999], ["Si", 0.3341, 0.6659, 0.0], ["Si", 0.3236, 0.1618, 0.0003], ["Si", 0.502, 0.4963, 0.0001], ["Si", 0.6599, 0.8314, 0.0003], ["Si", 0.4929, 0.0013, 0.9986], ["Si", 0.661, 0.332, 0.9988], ["Si", 0.8333, 0.6724, 0.9998], ["Si", 0.8286, 0.1702, 0.9992], ["C", 0.1691, 0.6669, 0.0155], ["C", 0.3298, 0.9994, 0.0138], ["C", 0.1616, 0.1645, 0.0154], ["C", 0.3324, 0.4969, 0.0121], ["C", 0.4971, 0.8356, 0.0134], ["C", 0.495, 0.3284, 0.0138], ["C", 0.664, 0.6671, 0.0142], ["C", 0.8286, 0.0001, 0.0123], ["C", 0.6615, 0.1658, 0.0133], ["C", 0.8316, 0.5008, 0.0125], ["C", 0.0004, 0.834, 0.0144], ["C", 0.9988, 0.3327, 0.0132], ["Si", 0.1676, 0.6669, 0.0566], ["Si", 0.3329, 0.0, 0.0559], ["Si", 0.1659, 0.1663, 0.0564], ["Si", 0.3329, 0.499, 0.0553], ["Si", 0.4993, 0.834, 0.0557], ["Si", 0.499, 0.332, 0.0558], ["Si", 0.6662, 0.6667, 0.0559], ["Si", 0.8323, 0.0001, 0.0554], ["Si", 0.6653, 0.1663, 0.0555], ["Si", 0.8328, 0.5001, 0.0553], ["Si", 0.0005, 0.8335, 0.0561], ["Si", 1.0, 0.3329, 0.0556], ["C", 0.1667, 0.5, 0.0698], ["C", 0.3333, 0.8333, 0.0698], ["C", 0.1667, 1.0, 0.0698], ["C", 0.3333, 0.3333, 0.0698], ["C", 0.5, 0.6667, 0.0698], ["C", 0.5, 0.1667, 0.0698], ["C", 0.6667, 0.5, 0.0698], ["C", 0.8333, 0.8333, 0.0698], ["C", 0.6667, 1.0, 0.0698], ["C", 0.8333, 0.3333, 0.0698], ["C", 0.0, 0.6667, 0.0698], ["C", 0.0, 0.1667, 0.0698], ["Si", 0.1667, 0.5, 0.1119], ["Si", 0.3333, 0.8333, 0.1119], ["Si", 0.1667, 1.0, 0.1119], ["Si", 0.3333, 0.3333, 0.1119], ["Si", 0.5, 0.6667, 0.1119], ["Si", 0.5, 0.1667, 0.1119], ["Si", 0.6667, 0.5, 0.1119], ["Si", 0.8333, 0.8333, 0.1119], ["Si", 0.6667, 1.0, 0.1119], ["Si", 0.8333, 0.3333, 0.1119], ["Si", 0.0, 0.6667, 0.1119], ["Si", 0.0, 0.1667, 0.1119], ["C", 0.1667, 0.6667, 0.1259], ["C", 0.3333, 0.0, 0.1259], ["C", 0.1667, 0.1667, 0.1259], ["C", 0.3333, 0.5, 0.1259], ["C", 0.5, 0.8333, 0.1259], ["C", 0.5, 0.3333, 0.1259], ["C", 0.6667, 0.6667, 0.1259], ["C", 0.8333, 0.0, 0.1259], ["C", 0.6667, 0.1667, 0.1259], ["C", 0.8333, 0.5, 0.1259], ["C", 0.0, 0.8333, 0.1259], ["C", 0.0, 0.3333, 0.1259], ["Si", 0.1667, 0.6667, 0.1678], ["Si", 0.3333, 0.0, 0.1678], ["Si", 0.1667, 0.1667, 0.1678], ["Si", 0.3333, 0.5, 0.1678], ["Si", 0.5, 0.8333, 0.1678], ["Si", 0.5, 0.3333, 0.1678], ["Si", 0.6667, 0.6667, 0.1678], ["Si", 0.8333, 0.0, 0.1678], ["Si", 0.6667, 0.1667, 0.1678], ["Si", 0.8333, 0.5, 0.1678], ["Si", 0.0, 0.8333, 0.1678], ["Si", 0.0, 0.3333, 0.1678], ["C", 1.0, 0.5, 0.1816], ["C", 0.1667, 0.8333, 0.1816], ["C", 0.0, 0.0, 0.1816], ["C", 0.1667, 0.3333, 0.1816], ["C", 0.3333, 0.6667, 0.1816], ["C", 0.3333, 0.1667, 0.1816], ["C", 0.5, 0.5, 0.1816], ["C", 0.6667, 0.8333, 0.1816], ["C", 0.5, 1.0, 0.1816], ["C", 0.6667, 0.3333, 0.1816], ["C", 0.8333, 0.6667, 0.1816], ["C", 0.8333, 0.1667, 0.1816], ["Si", 1.0, 0.5, 0.2237], ["Si", 0.1667, 0.8333, 0.2237], ["Si", 0.0, 0.0, 0.2237], ["Si", 0.1667, 0.3333, 0.2237], ["Si", 0.3333, 0.6667, 0.2237], ["Si", 0.3333, 0.1667, 0.2237], ["Si", 0.5, 0.5, 0.2237], ["Si", 0.6667, 0.8333, 0.2237], ["Si", 0.5, 1.0, 0.2237], ["Si", 0.6667, 0.3333, 0.2237], ["Si", 0.8333, 0.6667, 0.2237], ["Si", 0.8333, 0.1667, 0.2237], ["C", 0.1667, 0.6667, 0.2377], ["C", 0.3333, 0.0, 0.2377], ["C", 0.1667, 0.1667, 0.2377], ["C", 0.3333, 0.5, 0.2377], ["C", 0.5, 0.8333, 0.2377], ["C", 0.5, 0.3333, 0.2377], ["C", 0.6667, 0.6667, 0.2377], ["C", 0.8333, 0.0, 0.2377], ["C", 0.6667, 0.1667, 0.2377], ["C", 0.8333, 0.5, 0.2377], ["C", 0.0, 0.8333, 0.2377], ["C", 0.0, 0.3333, 0.2377], ["H", 0.1667, 0.6667, 0.2615], ["H", 0.3333, 0.0, 0.2615], ["H", 0.1667, 0.1667, 0.2615], ["H", 0.3333, 0.5, 0.2615], ["H", 0.5, 0.8333, 0.2615], ["H", 0.5, 0.3333, 0.2615], ["H", 0.6667, 0.6667, 0.2615], ["H", 0.8333, 0.0, 0.2615], ["H", 0.6667, 0.1667, 0.2615], ["H", 0.8333, 0.5, 0.2615], ["H", 0.0, 0.8333, 0.2615], ["H", 0.0, 0.3333, 0.2615], ["O", 0.1411, 0.6651, 0.9158], ["Zr", 0.5458, 0.384, 0.6755], ["Zr", 0.8317, 0.2972, 0.7831], ["O", 0.1568, 0.2947, 0.9627], ["Zr", 0.4806, 0.1189, 0.7381], ["O", 0.1222, 0.9006, 0.7657], ["Si", 0.49, 0.743, 0.9396], ["N", 0.9472, 0.2656, 0.8172], ["O", 0.1618, 0.3439, 0.6445], ["O", 0.2337, 0.6348, 0.7741], ["O", 0.4321, 0.4294, 0.8533], ["O", 0.0741, 0.5888, 0.8211], ["O", 0.5456, 0.6591, 0.9189], ["Si", 0.474, 0.5384, 0.7385], ["Zr", 0.2143, 0.0824, 0.7943], ["O", 0.4509, 0.3235, 0.9168], ["O", 0.2663, 0.6214, 0.7013], ["O", 0.8155, 0.9385, 0.9027], ["Si", 0.5797, 0.4166, 0.9393], ["O", 0.7286, 0.8696, 0.7031], ["O", 0.2193, 0.1037, 0.862], ["Zr", 0.8413, 0.9644, 0.7453], ["N", 0.7636, 0.0368, 0.7859], ["Si", 0.148, 0.1453, 0.949], ["O", 0.8103, 0.7943, 0.7675], ["N", 0.4804, 0.4861, 0.6479], ["O", 0.6153, 0.5255, 0.7481], ["O", 0.937, 0.7858, 0.9033], ["O", 0.2476, 0.8942, 0.7158], ["Zr", 0.3238, 0.7362, 0.7369], ["O", 0.1155, 0.3234, 0.7036], ["O", 0.6451, 0.1367, 0.9172], ["Zr", 0.0127, 0.9617, 0.8745], ["O", 0.0499, 0.1171, 0.7473], ["N", 0.0954, 0.8303, 0.8533], ["O", 0.3737, 0.0621, 0.8163], ["O", 0.1883, 0.8549, 0.6459], ["O", 0.8379, 0.7022, 0.9647], ["O", 0.3242, 0.4182, 0.7542], ["Si", 0.3781, 0.448, 0.8206], ["O", 0.5847, 0.0352, 0.8485], ["N", 0.356, 0.8091, 0.8254], ["Si", 0.8952, 0.0834, 0.8136], ["O", 0.4254, 0.4581, 0.7048], ["O", 0.643, 0.2973, 0.7194], ["O", 0.3694, 0.0029, 0.9011], ["O", 0.4989, 0.8664, 0.9169], ["O", 0.4944, 0.698, 0.7406], ["O", 0.8307, 0.1283, 0.7105], ["Zr", 0.8444, 0.8032, 0.6749], ["O", 0.5117, 0.9964, 0.7011], ["Zr", 0.039, 0.395, 0.853], ["Zr", 0.3423, 0.9966, 0.6724], ["Zr", 0.674, 0.9968, 0.6781], ["O", 0.289, 0.2886, 0.8069], ["Zr", 0.2406, 0.248, 0.728], ["O", 0.4764, 0.0049, 0.9619], ["O", 0.0095, 0.6608, 0.7314], ["O", 0.3398, 0.6646, 0.6438], ["O", 0.508, 0.9967, 0.6455], ["O", 0.8681, 0.3923, 0.9216], ["O", 0.1702, 0.81, 0.9649], ["O", 0.5238, 0.4907, 0.9643], ["Si", 0.7511, 0.2642, 0.9412], ["O", 0.3415, 0.1702, 0.757], ["O", 0.2641, 0.5149, 0.8242], ["O", 0.9783, 0.9728, 0.6477], ["Zr", 0.9288, 0.5864, 0.907], ["Si", 0.8461, 0.3563, 0.6577], ["Zr", 0.7301, 0.0483, 0.8787], ["Si", 0.958, 0.2974, 0.713], ["Zr", 0.3083, 0.2948, 0.8842], ["O", 0.2907, 0.1471, 0.9642], ["O", 0.5241, 0.5673, 0.8037], ["Si", 0.9908, 0.6634, 0.8395], ["O", 0.7319, 0.5736, 0.6945], ["N", 0.6501, 0.3251, 0.96], ["Si", 0.4782, 0.0047, 0.9254], ["O", 0.9424, 0.3522, 0.7456], ["O", 0.3728, 0.1794, 0.7003], ["O", 0.8954, 0.3839, 0.6925], ["O", 0.6806, 0.8509, 0.6469], ["O", 0.0378, 0.5278, 0.9655], ["N", 0.6871, 0.3433, 0.648], ["O", 0.3665, 0.1657, 0.6454], ["Zr", 0.7637, 0.761, 0.9283], ["O", 0.8174, 0.1896, 0.9632], ["O", 0.8387, 0.6729, 0.6434], ["Zr", 0.3226, 0.9493, 0.8544], ["Zr", 0.7976, 0.5002, 0.7287], ["O", 0.0039, 0.0081, 0.9643], ["Si", 0.2467, 0.6501, 0.8096], ["Zr", 0.5348, 0.9892, 0.8023], ["O", 0.6371, 0.8203, 0.963], ["Zr", 0.7192, 0.6124, 0.7897], ["O", 0.846, 0.6467, 0.8254], ["O", 0.9883, 0.4861, 0.6424], ["O", 0.8515, 0.0023, 0.8477], ["O", 0.6137, 0.1861, 0.7788], ["O", 0.1319, 0.1228, 0.9138], ["O", 0.8269, 0.1908, 0.6472], ["Si", 0.1756, 0.6708, 0.9503], ["O", 0.9369, 0.5314, 0.8655], ["O", 0.1686, 0.3629, 0.8784], ["N", 0.3348, 0.6758, 0.9606], ["O", 0.715, 0.5409, 0.9192], ["Si", 0.0862, 0.8358, 0.7325], ["O", 0.0182, 0.0397, 0.8077], ["O", 0.4461, 0.9312, 0.7606], ["Zr", 0.3001, 0.5025, 0.671], ["O", 0.7998, 0.4761, 0.7757], ["O", 0.9847, 0.879, 0.7117], ["O", 0.8743, 0.2432, 0.8767]]}, "definitions": "The barrier for holes is the channel's valence edge less the insulator's, and that for electrons is the insulator's conduction edge less the channel's. By our own rule, the glass's valence edge passes over one filled level for every 20 anions, which in oxides usually puts it 0.2 to 0.7 eV under the highest, and with nitrogen can put it further. Its conduction edge passes over up to as many empty levels that are spread over fewer than ten atoms.", "run_times": ["r²SCAN and HSE06 on the channel's crystal (8 atoms): 8 s on 16 vCPUs (Intel Xeon).", "melt, quench and vibrations of the glass with PET-MAD, 6 runs (102 atoms): 2,587 to 2,703 s each on 4 vCPUs (AMD EPYC).", "r²SCAN relaxation of the glass in the DFT code, 6 runs (102 atoms): 166 to 780 s each on 16 vCPUs (AMD EPYC, Intel Xeon).", "levels of the glass in the DFT code, once with HSE06 and twice with dielectric-dependent PBE0, 6 runs (102 atoms): 200 to 334 s each on 16 vCPUs (AMD EPYC, Intel Xeon).", "melt and quench of the insulator on the channel with PET-MAD, 10 runs (281 atoms): 1,147 to 3,173 s each on 16 vCPUs (AMD EPYC).", "r²SCAN relaxation of the stack in the DFT code, 10 runs (377 atoms): 172 to 759 s each on 16 vCPUs (AMD EPYC, Intel Xeon)."]}